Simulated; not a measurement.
{"formula": "Sr3Pd20Si6", "space_group": "Fm-3m", "property": "orbital make-up of the electronic states", "method": {"name": "r²SCAN, with Löwdin's projections of the states", "program": "our DFT code", "known_error": "In our tests on 61 crystals, our DFT code and VASP agreed within 0.05 eV on a centre and 1 point on a share nine times in ten, but another choice of orbitals often changes a share by 10 to 60% of itself, and typically moves a centre by 0.1 eV, or by 0.3 for an early metal's d and 0.7 for a metal's p."}, "notes": ["Our DFT code projects the states on free atoms' orbitals, made orthogonal by Löwdin's method, and our own script averages over energy, so counts and shares are approximate.", "A shell's centre is the mean energy of the middle 80% of its filled states, over all its element's atoms, and its marks are the means around their 10% and 90% points. Its count includes its share of the bonds, so a formally empty shell has one too.", "Energies are from the Fermi level, and states are counted down to −12 eV, or −17 for Si 3p. A shell may have gaps between its marks, so its centre is a mean and needn't be a level. Weight in a distant band can pull a mark far out, and the centre too.", "Densities of states are of both spins, and are converged to about 5%, except beside narrow peaks and in dips. Those at the Fermi level are averaged over about 0.1 eV, so beside a steep edge they take in its tail.", "The rest of the states lies in shells that aren't named, such as most elements' outer s, or in no orbital, as between the atoms. Most metals' empty p shells aren't projected on, so their neighbours' counts and shares take in part of that weight.", "The empty d shell of Sr is projected on for the shares, and not for the counts.", "The d shell of Sr is wide enough to take in part of the neighbours' states, so its weight at the Fermi level can be too high."], "values": {"filled_shells": {"Pd 4d": {"electrons_per_atom": 9.4, "centre_eV": -3.08, "lower_mark_eV": -5.0, "upper_mark_eV": -1.4}, "Si 3p": {"electrons_per_atom": 2.8, "centre_eV": -4.26, "lower_mark_eV": -6.1, "upper_mark_eV": -0.7}}, "states_at_the_fermi_level_per_eV_per_atom": 0.35, "mean_states_per_eV_per_atom_in_ranges_from_the_fermi_level": {"−1.5 to 0 eV": 0.68, "−0.3 to 0 eV": 0.31, "0 to 0.3 eV": 0.41, "0 to 1.5 eV": 0.28}, "shares_at_the_fermi_level_percent": {"Pd 4d": 42, "Si 3p": 26, "Sr 4d": 8, "the rest": 24}, "states_at_the_fermi_level_per_eV_per_atom_of_its_element": {"Sr 4d": 0.27, "Pd 4d": 0.22, "Si 3p": 0.44}}, "structure": {"cell": {"a": 12.349}, "sites": [["Sr", "4a", 0, 0, 0], ["Sr", "8c", 0.25, 0.25, 0.25], ["Pd", "32f", 0.387, 0.387, 0.387], ["Pd", "48h", 0, 0.1735, 0.1735], ["Si", "24e", 0.2678, 0, 0]], "relaxed_in": "r²SCAN", "starting_structure": "a calculated one from the Alexandria database"}, "ground_state": {"method": "r²SCAN", "program": "our DFT code", "energy_above_hull_meV_per_atom": 0, "magnetic_order": "none"}, "notes_on_the_results": {"notes": ["Within 1.5 eV of the Fermi level the density of states, per eV and atom and averaged over about 0.1 eV, is highest (1.70) at −1.30 eV. Within 1.5 eV of the Fermi level it is lowest (0.18) at +0.45 eV."]}, "run_times": {"this_property": ["Our DFT code, r²SCAN single point with density of states, 2 runs (29 atoms, 5×5×5 k-mesh, 9×9×9 k-mesh for the density of states): 48 to 88 s each on 16 vCPUs (Intel Xeon).", "Of these, the runs added for the analysis of the shells (methods run: r²SCAN) used 13 vCPU-minutes.", "Of these, the runs added for the analysis of the Fermi level (methods run: r²SCAN) used 23 vCPU-minutes.", "A calculation may also rest on runs that weren't added for it."]}}